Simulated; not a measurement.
{"formula": "Ba2Pd3Au", "space_group": "R-3m", "property": "orbital make-up of the electronic states", "method": {"name": "r²SCAN, with Löwdin's projections of the states", "program": "our DFT code", "known_error": "In our tests on 61 crystals, our DFT code and VASP agreed within 0.05 eV on a centre and 1 point on a share nine times in ten, but another choice of orbitals often changes a share by 10 to 60% of itself, and typically moves a centre by 0.1 eV, or by 0.3 for an early metal's d and 0.7 for a metal's p."}, "notes": ["Our DFT code projects the states on free atoms' orbitals, made orthogonal by Löwdin's method, and our own script averages over energy, so counts and shares are approximate.", "A shell's centre is the mean energy of the middle 80% of its filled states, over all its element's atoms, and its marks are the means around their 10% and 90% points. Its count includes its share of the bonds, so a formally empty shell has one too.", "Energies are from the Fermi level, and states are counted down to −12 eV, or −17 for Ba 5p. A shell may have gaps between its marks, so its centre is a mean and needn't be a level. Weight in a distant band can pull a mark far out, and the centre too.", "Densities of states are of both spins, and are converged to about 5%, except beside narrow peaks and in dips. Those at the Fermi level are averaged over about 0.1 eV, so beside a steep edge they take in its tail.", "The empty d shell of Ba is projected on for the shares, and not for the counts.", "The d shell of Ba is wide enough to take in part of the neighbours' states, so its weight at the Fermi level can be too high.", "These states are calculated without spin–orbit coupling, which would split Au 5d and Ba 5p."], "caution": "Some of these results are doubtful; see the notes after them.", "structure": {"cell": {"a": 5.794, "c": 13.774}, "sites": [["Ba", "6c", 0, 0, 0.3745], ["Pd", "9d", 0.5, 0, 0.5], ["Au", "3a", 0, 0, 0]], "relaxed_in": "r²SCAN", "starting_structure": "a calculated one from the Alexandria database"}, "values": {"filled_shells": {"Ba 5p": {"electrons_per_atom": 6.0, "centre_eV": -14.09, "lower_mark_eV": -14.8, "upper_mark_eV": -13.1}, "Pd 4d": {"electrons_per_atom": 9.6, "centre_eV": -2.72, "lower_mark_eV": -4.1, "upper_mark_eV": -1.7}, "Au 5d": {"electrons_per_atom": 9.7, "centre_eV": -4.84, "lower_mark_eV": -5.5, "upper_mark_eV": -3.0}}, "states_at_the_fermi_level_per_eV_per_atom": 0.57, "mean_states_per_eV_per_atom_in_ranges_from_the_fermi_level": {"−1.5 to 0 eV": 0.37, "−0.3 to 0 eV": 0.51, "0 to 0.3 eV": 0.42, "0 to 1.5 eV": 0.56}, "shares_at_the_fermi_level_percent": {"Ba 5d": 35, "Pd 4d": 19, "Au 5d": 3, "the rest": 44}, "states_at_the_fermi_level_per_eV_per_atom_of_its_element": {"Ba 5d": 0.6, "Pd 4d": 0.21, "Au 5d": 0.096}}, "ground_state": {"method": "r²SCAN", "program": "our DFT code", "energy_above_hull_meV_per_atom": 40, "magnetic_order": "none"}, "notes_on_the_results": {"notes": ["Within 1.5 eV of the Fermi level the density of states, per eV and atom and averaged over about 0.1 eV, is highest (0.99) at the upper end of that range. Within 1.5 eV of the Fermi level it is lowest (0.052) at −0.55 eV.", "The rest of the states lies in shells that aren't named, such as most elements' outer s, or in no orbital, as between the atoms. At the Fermi level it is so large that the named shells are a poor description. Most metals' empty p shells aren't projected on, so their neighbours' counts and shares take in part of that weight."]}, "run_times": {"this_property": ["Our DFT code, r²SCAN single point with density of states, 2 runs (6 atoms, 8×8×8 k-mesh, 14×14×14 k-mesh for the density of states): 17 to 18 s each on 16 vCPUs (AMD EPYC).", "Of these, the runs added for the analysis of the shells (methods run: r²SCAN) used 4.5 vCPU-minutes.", "Of these, the runs added for the analysis of the Fermi level (methods run: r²SCAN) used 4.8 vCPU-minutes.", "A calculation may also rest on runs that weren't added for it."]}}